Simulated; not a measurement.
{"formula": "Mg9Ni4In11", "space_group": "Cmmm", "property": "electric field gradients and quadrupole couplings", "method": {"name": "r²SCAN", "program": "our DFT code", "known_error": "In our tests on 74 crystals, 83 quadrupole couplings of various elements lay typically 10% from the measured ones, and within 25% four times in five, though small ones can be far off."}, "notes": ["The gradients are for atoms at rest. Vzz is the tensor's principal value of largest size. A coupling is the size of eQVzz/h, for the isotope's tabulated quadrupole moment Q (Stone, IAEA, INDC(NDS)-0833, 2021). A site's number counts its element's sites in the structure's order.", "Spin–orbit coupling is left out, which can move the gradients at and beside In. In our tests it moved some heavy elements' by next to nothing, and Bi's in Bi₂Se₃ by over half.", "The gradient at Ni is less sure than the known error says. In our repeats of gradients over 0.3 × 10²¹ V/m² that passed our other checks, our DFT code's and VASP's sizes differed by over a quarter at 17 of 48 sites of Ni and 12 of 44 of Ir, against 4% of all others."], "caution": "Some of these results are doubtful; see the notes after them.", "values": {"sites": {"Mg1": {"Vzz_1e21_V_per_m2": 0.86, "asymmetry": 0.06, "isotope": "25Mg", "quadrupole_coupling_size_MHz": 4.13, "highest_NQR_line_MHz": 1.24}, "Mg2": {"Vzz_1e21_V_per_m2": -0.84, "asymmetry": 0.05, "isotope": "25Mg", "quadrupole_coupling_size_MHz": 4.04, "highest_NQR_line_MHz": 1.21}, "Mg3": {"Vzz_1e21_V_per_m2": -0.81, "asymmetry": 0.13, "isotope": "25Mg", "quadrupole_coupling_size_MHz": 3.9, "highest_NQR_line_MHz": 1.17}, "Ni": {"Vzz_1e21_V_per_m2": -0.55, "asymmetry": 0.76, "isotope": "61Ni", "quadrupole_coupling_size_MHz": 2.15, "highest_NQR_line_MHz": 1.17}, "In1": {"Vzz_1e21_V_per_m2": -6.65, "asymmetry": 0.33, "Vzz_axis": "along a", "isotope": "115In", "quadrupole_coupling_size_MHz": 124, "highest_NQR_line_MHz": 20.5}, "In2": {"Vzz_1e21_V_per_m2": -6.82, "asymmetry": 0.94, "Vzz_axis": "along b", "isotope": "115In", "quadrupole_coupling_size_MHz": 127, "highest_NQR_line_MHz": 19.6}, "In3": {"Vzz_1e21_V_per_m2": -6.11, "asymmetry": 0.94, "Vzz_axis": "along a", "isotope": "115In", "quadrupole_coupling_size_MHz": 114, "highest_NQR_line_MHz": 17.6}, "In4": {"Vzz_1e21_V_per_m2": -3.94, "asymmetry": 0.15, "Vzz_axis": "along b (towards a neighbouring In)", "isotope": "115In", "quadrupole_coupling_size_MHz": 73.6, "highest_NQR_line_MHz": 12.2}, "In5": {"Vzz_1e21_V_per_m2": 3.1, "asymmetry": 0.99, "isotope": "115In", "quadrupole_coupling_size_MHz": 57.8, "highest_NQR_line_MHz": 8.82}}}, "structure": {"cell": {"a": 13.886, "b": 20.436, "c": 3.346}, "sites": [["Mg", "2a", 0, 0, 0], ["Mg", "8p", 0.1059, 0.2371, 0], ["Mg", "8p", 0.1509, 0.4263, 0], ["Ni", "8p", 0.1502, 0.1022, 0], ["In", "2c", 0.5, 0, 0.5], ["In", "4h", 0.1851, 0, 0.5], ["In", "4j", 0, 0.126, 0.5], ["In", "4j", 0, 0.342, 0.5], ["In", "8q", 0.2446, 0.3263, 0.5]], "relaxed_in": "r²SCAN", "starting_structure": "a calculated one from the Alexandria database"}, "ground_state": {"method": "r²SCAN", "program": "our DFT code", "energy_above_hull_meV_per_atom": 61, "magnetic_order": "none"}, "notes_on_the_results": {"notes": ["At In5, a coarser mesh of k-points changes the gradient by 6%.", "By Löwdin's projections, In1's p orbital along the axis of Vzz holds 1.18 electrons, and the two across it 0.85 each on average; In2's p orbital along the axis of Vzz holds 0.89 electrons, and the two across it 0.92 each on average; In3's p orbital along the axis of Vzz holds 0.88 electrons, and the two across it 0.93 each on average. These counts move charge from anions to cations, so they compare only between sites with like neighbours, and to about 0.03 electron. In our tests such counts followed large changes of a gradient, but not always those of about 10%.", "At Mg1, Mg2, Mg3 and Ni, a coarser mesh of k-points may change the gradient by up to a quarter, or by 0.04 × 10²¹ V/m² where it is small.", "Where the asymmetry is near 1, Vzz's sign and axis say little."]}, "run_times": {"this_property": ["Our DFT code, r²SCAN single point with electric field gradients, 2 runs (24 atoms): 36 s (192 k-points) and 74 s (480 k-points) on 16 vCPUs (Intel Xeon).", "Our DFT code, r²SCAN single point (24 atoms, 192 k-points): 57 s on 16 vCPUs (Intel Xeon).", "Together these used 45 vCPU-minutes."]}}